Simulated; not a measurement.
{"formula": "Ti3Fe2Ag", "space_group": "P4/mmm", "property": "magnetic ground state among collinear orders", "method": {"name": "r²SCAN", "program": "dft", "known_error": "On metals of V to Ni other than oxides and halides in our tests, it told rightly whether a magnet has a net moment or is an antiferromagnet in 82 of 96, made strong magnets' net moments 14% too large on average, and gave moments to 13 of 22 that have no magnetic order. Its competing phases and elements may have used any of our builds. Put on one zero, their energies agreed within 0.13 meV per atom in nine of ten, but about one magnetic run in fifty ended in another state."}, "notes": ["The moments are spins alone, and a site's is that within a sphere whose radius is about 0.4 of its atom's shortest bond.", "A label such as Ti1 counts that element's sites, in the structure's order.", "r²SCAN puts the magnetic metals Cr, Fe and Co too low in energy beside many of their compounds, so one that has been made can seem unstable, most of all where that element is among its competing phases.", "Plain r²SCAN's moments in the antiferromagnetic metals that we tested were about right where the measured ones are large, but 1 to 2 μB too high where those are about 2 μB or less. Plain r²SCAN also gives moments, small or large, to many metals that have no magnetic order."], "caution": "Some of these results are doubtful; see the notes after them.", "values": {"magnetic_order": "antiferromagnetic", "kind_of_order_is_decided_in_this_method": true, "net_moment_μB_per_formula_unit": 0.0, "site_moments_μB": {"Ti1": [0.76, -0.76], "Ti2": [0.56, -0.56], "Fe": [1.7, -1.7]}, "list_of_orders": [{"order": "the ground state's order (spins opposed in all of the Fe–Ti1 pairs at 2.62 Å, none of the Fe–Fe pairs at 3.00 Å, none at 3.07 Å, none at 6.70 Å and 1/5 at 6.74 Å)", "energy_meV_per_magnetic_atom": -12.1}, {"order": "spins opposed in all of the Fe–Ti1 pairs at 2.62 Å, none of the Fe–Fe pairs at 3.00 Å, none at 3.07 Å, none at 6.70 Å and none at 6.74 Å", "energy_meV_per_magnetic_atom": 0}, {"order": "spins opposed in none of the Fe–Fe pairs at 3.00 Å, all at 3.07 Å, none at 6.70 Å and 4/5 at 6.74 Å (no moment on Ti)", "energy_meV_per_magnetic_atom": 49}]}, "structure": {"cell": {"a": 2.998, "c": 9.814}, "sites": [["Ti", "1a", 0, 0, 0], ["Ti", "2g", 0, 0, 0.2981], ["Fe", "2h", 0.5, 0.5, 0.1562], ["Ag", "1d", 0.5, 0.5, 0.5]], "relaxed_in": "r²SCAN", "starting_structure": "a guess, made by putting other elements into a known structure and scaling its cell"}, "ground_state": {"method": "r²SCAN", "program": "dft", "energy_above_hull_meV_per_atom": 51}, "notes_on_the_results": {"notes": ["By their coarse meshes of k-points, the list's energies can be several meV off.", "Spins are parallel out to 6.70 Å, and opposed in 1/5 of the Fe–Fe pairs at 6.74 Å and in 1/3 at 7.38 Å. The spins form (001) layers 3.1 to 6.7 Å apart, two up and two down.", "This is the lowest state found from 20 collinear starts. The list's distances and energies, per Fe, are from rougher runs with fewer k-points, on the structure relaxed from parallel spins. With the full k-points, and relaxed only where that promised a gain, this state lies 8.6 meV per Fe below the state that parallel spins led to. Relaxing this order promised next to no gain, so its structure is the one to which the parallel start relaxed. Some spins of a parallel start turned over by themselves, so there is no relaxed parallel state to compare with. The list leaves out further states, from +49 up."]}}